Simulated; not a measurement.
{"material": "amorphous Ba₂Ta₂O₇ on GaN", "family": "amorphous insulators on GaN and silicon carbide", "design": {"channel": "GaN", "host": "Ba", "guest": "Ta", "share": 0.5, "nitrogen": 0}, "what": "one periodic stack of amorphous Ba₂Ta₂O₇ and GaN(0001), with two interfaces", "formula": "Ba18Ga120Ta18H18N120O72", "method": "Quenched from the melt with the learned potential PET-MAD, and partly relaxed in r²SCAN with the channel's inner planes held. The barriers use this stack's line-up, HSE06 edges for the channel, and dielectric-dependent PBE0 edges for the vibrating glass. The channel is two mirrored halves, whose backs are capped with hydrogen and face each other across a gap.", "check_against_measurements": {"summary": "Barriers for holes were compared with 18 photoemission values from three groups, mostly of simple oxides on GaN. A change of insulator within one group's values was 0.63 eV off, against 1.03 eV for predicting no change, but among the metal oxides alone it was hardly better than predicting no change. Barriers for electrons failed the same check (1.6 eV off, no better than no change), and oxynitrides, the interface's own dipole and the other properties are unchecked.", "properties": {"barrier for holes": {"bar": "missed, with an error in a change of 0.63 eV, where 0.5 was allowed and predicting no change gives 1.03", "least_change_taken_as_resolved": "0.65 eV"}}, "failed": {"barrier for electrons": "an error in a change of 1.63 eV, against a bar of 0.50 and 1.60 for predicting no change"}}, "known_limit": "Against 12 measured cases on GaN and SiC, ten of this method's conduction edges were within about 0.8 eV, as often high as low. MgO's was about 3 eV too low, and that of an oxide of Al and Ti 1.5 eV too high. So a change in the barrier for electrons between insulators was no better than predicting none.", "caveats": ["By our own rule, a cell is partly crystallised if its cations' strongest Bragg peak is over half a perfect crystal's. Glassy ones have 0.15 to 0.4 of it, and some lie between.", "The hybrid's gaps of these glasses can miss those of real films by about 2 eV either way. Silica's is 9.9 eV against a measured 8.9 (Afanas'ev and Stesmans, 2000), and MgO's barriers on GaN are 2.3 eV for holes and 0.1 for electrons, against a measured 1.2 and 2.8 (Supardan and colleagues, 2019)."], "against_photoemission": "This very pair wasn't compared. In the check's Ta₂O₅ on GaN, the insulator's conduction edge over the channel's valence edge is 0.78 eV above one group's measured value, and the barrier for holes is 0.44 eV above one group's measured value. This design may miss by another amount.", "quench_ps": 13.8, "partly_crystallised": false, "strongest_bragg_peak_of_the_cations": 0.219, "barriers_ev": {"electrons": 1.423, "holes": 1.641}, "r2scan_gap_at_one_k_point_ev": 2.149, "largest_force_left_ev_angstrom": 0.513, "structure_from_learned_potential": {"lattice_angstrom": [[9.567, 5.524, 0.0], [-9.567, 5.524, 0.0], [0.0, 0.0, 50.551]], "sites_fractional": [["Ga", 0.9959, 0.4881, 0.5602], ["Ga", 0.1783, 0.8342, 0.5591], ["Ga", 0.002, 0.0165, 0.555], ["Ga", 0.1405, 0.3021, 0.5547], ["Ga", 0.3317, 0.663, 0.5498], ["Ga", 0.3353, 0.1631, 0.5536], ["Ga", 0.4868, 0.49, 0.5542], ["Ga", 0.6505, 0.8238, 0.5549], ["Ga", 0.5186, 0.0108, 0.5533], ["Ga", 0.6633, 0.3405, 0.5559], ["Ga", 0.8307, 0.6728, 0.5566], ["Ga", 0.8092, 0.1496, 0.5563], ["N", 0.1605, 0.6597, 0.5442], ["N", 0.3407, 0.9972, 0.543], ["N", 0.1723, 0.1624, 0.5394], ["N", 0.3156, 0.4862, 0.5436], ["N", 0.4928, 0.8321, 0.5402], ["N", 0.4962, 0.3326, 0.541], ["N", 0.6592, 0.6594, 0.5422], ["N", 0.8227, 0.9892, 0.5429], ["N", 0.6684, 0.1824, 0.5399], ["N", 0.8382, 0.5077, 0.5449], ["N", 0.0052, 0.8414, 0.5464], ["N", 0.9845, 0.3194, 0.5432], ["Ga", 0.1635, 0.6655, 0.5045], ["Ga", 0.3341, 0.9992, 0.5042], ["Ga", 0.1678, 0.1664, 0.5022], ["Ga", 0.3311, 0.4967, 0.5035], ["Ga", 0.5003, 0.8343, 0.5023], ["Ga", 0.5002, 0.3328, 0.5033], ["Ga", 0.6664, 0.6657, 0.5039], ["Ga", 0.8321, 0.999, 0.504], ["Ga", 0.6677, 0.1695, 0.5027], ["Ga", 0.8342, 0.5007, 0.5053], ["Ga", 0.0013, 0.8349, 0.5054], ["Ga", 0.9972, 0.3321, 0.5046], ["N", 0.0, 0.5, 0.491], ["N", 0.1667, 0.8333, 0.491], ["N", 0.0, 0.0, 0.491], ["N", 0.1667, 0.3333, 0.491], ["N", 0.3333, 0.6667, 0.491], ["N", 0.3333, 0.1667, 0.491], ["N", 0.5, 0.5, 0.491], ["N", 0.6667, 0.8333, 0.491], ["N", 0.5, 0.0, 0.491], ["N", 0.6667, 0.3333, 0.491], ["N", 0.8333, 0.6667, 0.491], ["N", 0.8333, 0.1667, 0.491], ["Ga", 0.0, 0.5, 0.4523], ["Ga", 0.1667, 0.8333, 0.4523], ["Ga", 0.0, 0.0, 0.4523], ["Ga", 0.1667, 0.3333, 0.4523], ["Ga", 0.3333, 0.6667, 0.4523], ["Ga", 0.3333, 0.1667, 0.4523], ["Ga", 0.5, 0.5, 0.4523], ["Ga", 0.6667, 0.8333, 0.4523], ["Ga", 0.5, 0.0, 0.4523], ["Ga", 0.6667, 0.3333, 0.4523], ["Ga", 0.8333, 0.6667, 0.4523], ["Ga", 0.8333, 0.1667, 0.4523], ["N", 0.1667, 0.6667, 0.4396], ["N", 0.3333, 1.0, 0.4396], ["N", 0.1667, 0.1667, 0.4396], ["N", 0.3333, 0.5, 0.4396], ["N", 0.5, 0.8333, 0.4396], ["N", 0.5, 0.3333, 0.4396], ["N", 0.6667, 0.6667, 0.4396], ["N", 0.8333, 1.0, 0.4396], ["N", 0.6667, 0.1667, 0.4396], ["N", 0.8333, 0.5, 0.4396], ["N", 0.0, 0.8333, 0.4396], ["N", 1.0, 0.3333, 0.4396], ["Ga", 0.1667, 0.6667, 0.4009], ["Ga", 0.3333, 1.0, 0.4009], ["Ga", 0.1667, 0.1667, 0.4009], ["Ga", 0.3333, 0.5, 0.4009], ["Ga", 0.5, 0.8333, 0.4009], ["Ga", 0.5, 0.3333, 0.4009], ["Ga", 0.6667, 0.6667, 0.4009], ["Ga", 0.8333, 1.0, 0.4009], ["Ga", 0.6667, 0.1667, 0.4009], ["Ga", 0.8333, 0.5, 0.4009], ["Ga", 0.0, 0.8333, 0.4009], ["Ga", 1.0, 0.3333, 0.4009], ["N", 0.0, 0.5, 0.3882], ["N", 0.1667, 0.8333, 0.3882], ["N", 0.0, 0.0, 0.3882], ["N", 0.1667, 0.3333, 0.3882], ["N", 0.3333, 0.6667, 0.3882], ["N", 0.3333, 0.1667, 0.3882], ["N", 0.5, 0.5, 0.3882], ["N", 0.6667, 0.8333, 0.3882], ["N", 0.5, 0.0, 0.3882], ["N", 0.6667, 0.3333, 0.3882], ["N", 0.8333, 0.6667, 0.3882], ["N", 0.8333, 0.1667, 0.3882], ["Ga", 0.0, 0.5, 0.3495], ["Ga", 0.1667, 0.8333, 0.3495], ["Ga", 0.0, 0.0, 0.3495], ["Ga", 0.1667, 0.3333, 0.3495], ["Ga", 0.3333, 0.6667, 0.3495], ["Ga", 0.3333, 0.1667, 0.3495], ["Ga", 0.5, 0.5, 0.3495], ["Ga", 0.6667, 0.8333, 0.3495], ["Ga", 0.5, 0.0, 0.3495], ["Ga", 0.6667, 0.3333, 0.3495], ["Ga", 0.8333, 0.6667, 0.3495], ["Ga", 0.8333, 0.1667, 0.3495], ["N", 0.1667, 0.6667, 0.3369], ["N", 0.3333, 1.0, 0.3369], ["N", 0.1667, 0.1667, 0.3369], ["N", 0.3333, 0.5, 0.3369], ["N", 0.5, 0.8333, 0.3369], ["N", 0.5, 0.3333, 0.3369], ["N", 0.6667, 0.6667, 0.3369], ["N", 0.8333, 1.0, 0.3369], ["N", 0.6667, 0.1667, 0.3369], ["N", 0.8333, 0.5, 0.3369], ["N", 0.0, 0.8333, 0.3369], ["N", 1.0, 0.3333, 0.3369], ["H", 0.3333, 1.0, 0.3167], ["H", 0.1667, 0.1667, 0.3167], ["H", 0.3333, 0.5, 0.3167], ["H", 0.5, 0.8333, 0.3167], ["H", 0.6667, 0.6667, 0.3167], ["H", 0.6667, 0.1667, 0.3167], ["H", 0.8333, 0.5, 0.3167], ["H", 0.0, 0.8333, 0.3167], ["H", 1.0, 0.3333, 0.3167], ["Ga", 0.998, 0.5027, 0.9997], ["Ga", 0.1697, 0.835, 0.0079], ["Ga", 0.0003, 0.0027, 0.9993], ["Ga", 0.168, 0.3337, 0.9997], ["Ga", 0.334, 0.6641, 0.0008], ["Ga", 0.3313, 0.1628, 0.0007], ["Ga", 0.5011, 0.4995, 0.9998], ["Ga", 0.6627, 0.8343, 0.9993], ["Ga", 0.5072, 0.0038, 0.0003], ["Ga", 0.6662, 0.3348, 0.9979], ["Ga", 0.8312, 0.668, 0.0003], ["Ga", 0.8374, 0.1745, 0.9989], ["N", 0.1672, 0.6662, 0.0132], ["N", 0.3379, 0.0005, 0.0137], ["N", 0.1666, 0.1668, 0.0133], ["N", 0.3346, 0.4986, 0.0126], ["N", 0.4966, 0.8334, 0.0137], ["N", 0.4985, 0.3299, 0.0122], ["N", 0.6662, 0.6694, 0.0128], ["N", 0.8331, 0.0033, 0.0116], ["N", 0.6702, 0.1724, 0.0124], ["N", 0.83, 0.5011, 0.0128], ["N", 0.0005, 0.8342, 0.0125], ["N", 0.005, 0.3392, 0.0126], ["Ga", 0.1667, 0.6642, 0.0523], ["Ga", 0.3364, 0.0023, 0.0525], ["Ga", 0.1666, 0.1669, 0.0514], ["Ga", 0.3337, 0.4992, 0.0512], ["Ga", 0.5, 0.8335, 0.0515], ["Ga", 0.5008, 0.3333, 0.0509], ["Ga", 0.6661, 0.6672, 0.0512], ["Ga", 0.8328, 0.0007, 0.0505], ["Ga", 0.6679, 0.1684, 0.0509], ["Ga", 0.8322, 0.4995, 0.0511], ["Ga", 0.9977, 0.8335, 0.052], ["Ga", 0.0007, 0.3336, 0.051], ["N", 0.0, 0.5, 0.064], ["N", 0.1667, 0.8333, 0.064], ["N", 0.0, 0.0, 0.064], ["N", 0.1667, 0.3333, 0.064], ["N", 0.3333, 0.6667, 0.064], ["N", 0.3333, 0.1667, 0.064], ["N", 0.5, 0.5, 0.064], ["N", 0.6667, 0.8333, 0.064], ["N", 0.5, 0.0, 0.064], ["N", 0.6667, 0.3333, 0.064], ["N", 0.8333, 0.6667, 0.064], ["N", 0.8333, 0.1667, 0.064], ["Ga", 0.0, 0.5, 0.1028], ["Ga", 0.1667, 0.8333, 0.1028], ["Ga", 0.0, 0.0, 0.1028], ["Ga", 0.1667, 0.3333, 0.1028], ["Ga", 0.3333, 0.6667, 0.1028], ["Ga", 0.3333, 0.1667, 0.1028], ["Ga", 0.5, 0.5, 0.1028], ["Ga", 0.6667, 0.8333, 0.1028], ["Ga", 0.5, 0.0, 0.1028], ["Ga", 0.6667, 0.3333, 0.1028], ["Ga", 0.8333, 0.6667, 0.1028], ["Ga", 0.8333, 0.1667, 0.1028], ["N", 0.1667, 0.6667, 0.1154], ["N", 0.3333, 1.0, 0.1154], ["N", 0.1667, 0.1667, 0.1154], ["N", 0.3333, 0.5, 0.1154], ["N", 0.5, 0.8333, 0.1154], ["N", 0.5, 0.3333, 0.1154], ["N", 0.6667, 0.6667, 0.1154], ["N", 0.8333, 1.0, 0.1154], ["N", 0.6667, 0.1667, 0.1154], ["N", 0.8333, 0.5, 0.1154], ["N", 0.0, 0.8333, 0.1154], ["N", 1.0, 0.3333, 0.1154], ["Ga", 0.1667, 0.6667, 0.1541], ["Ga", 0.3333, 1.0, 0.1541], ["Ga", 0.1667, 0.1667, 0.1541], ["Ga", 0.3333, 0.5, 0.1541], ["Ga", 0.5, 0.8333, 0.1541], ["Ga", 0.5, 0.3333, 0.1541], ["Ga", 0.6667, 0.6667, 0.1541], ["Ga", 0.8333, 1.0, 0.1541], ["Ga", 0.6667, 0.1667, 0.1541], ["Ga", 0.8333, 0.5, 0.1541], ["Ga", 0.0, 0.8333, 0.1541], ["Ga", 1.0, 0.3333, 0.1541], ["N", 0.0, 0.5, 0.1668], ["N", 0.1667, 0.8333, 0.1668], ["N", 0.0, 0.0, 0.1668], ["N", 0.1667, 0.3333, 0.1668], ["N", 0.3333, 0.6667, 0.1668], ["N", 0.3333, 0.1667, 0.1668], ["N", 0.5, 0.5, 0.1668], ["N", 0.6667, 0.8333, 0.1668], ["N", 0.5, 0.0, 0.1668], ["N", 0.6667, 0.3333, 0.1668], ["N", 0.8333, 0.6667, 0.1668], ["N", 0.8333, 0.1667, 0.1668], ["Ga", 0.0, 0.5, 0.2055], ["Ga", 0.1667, 0.8333, 0.2055], ["Ga", 0.0, 0.0, 0.2055], ["Ga", 0.1667, 0.3333, 0.2055], ["Ga", 0.3333, 0.6667, 0.2055], ["Ga", 0.3333, 0.1667, 0.2055], ["Ga", 0.5, 0.5, 0.2055], ["Ga", 0.6667, 0.8333, 0.2055], ["Ga", 0.5, 0.0, 0.2055], ["Ga", 0.6667, 0.3333, 0.2055], ["Ga", 0.8333, 0.6667, 0.2055], ["Ga", 0.8333, 0.1667, 0.2055], ["N", 0.1667, 0.6667, 0.2182], ["N", 0.3333, 1.0, 0.2182], ["N", 0.1667, 0.1667, 0.2182], ["N", 0.3333, 0.5, 0.2182], ["N", 0.5, 0.8333, 0.2182], ["N", 0.5, 0.3333, 0.2182], ["N", 0.6667, 0.6667, 0.2182], ["N", 0.8333, 1.0, 0.2182], ["N", 0.6667, 0.1667, 0.2182], ["N", 0.8333, 0.5, 0.2182], ["N", 0.0, 0.8333, 0.2182], ["N", 1.0, 0.3333, 0.2182], ["H", 0.3333, 1.0, 0.2383], ["H", 0.1667, 0.1667, 0.2383], ["H", 0.3333, 0.5, 0.2383], ["H", 0.5, 0.8333, 0.2383], ["H", 0.6667, 0.6667, 0.2383], ["H", 0.6667, 0.1667, 0.2383], ["H", 0.8333, 0.5, 0.2383], ["H", 0.0, 0.8333, 0.2383], ["H", 1.0, 0.3333, 0.2383], ["O", 0.3955, 0.9876, 0.8456], ["Ba", 0.5749, 0.6059, 0.6768], ["O", 0.5242, 0.7267, 0.7772], ["Ta", 0.4521, 0.8262, 0.9467], ["O", 0.3082, 0.2613, 0.6374], ["O", 0.0689, 0.3243, 0.8219], ["O", 0.1394, 0.2228, 0.7329], ["Ba", 0.0752, 0.9111, 0.6194], ["O", 0.0405, 0.1546, 0.583], ["O", 0.0333, 0.4222, 0.9187], ["O", 0.801, 0.7065, 0.5931], ["O", 0.8276, 0.5066, 0.9222], ["O", 0.9216, 0.6716, 0.6492], ["O", 0.3742, 0.328, 0.7723], ["Ba", 0.8058, 0.4074, 0.629], ["O", 0.3083, 0.1733, 0.8249], ["O", 0.185, 0.3183, 0.9632], ["O", 0.314, 0.8607, 0.9319], ["Ta", 0.3652, 0.085, 0.7512], ["O", 0.0836, 0.5747, 0.8142], ["O", 0.2995, 0.1122, 0.9653], ["O", 0.8666, 0.6004, 0.8461], ["O", 0.1872, 0.0015, 0.8785], ["Ba", 0.9211, 0.3885, 0.8727], ["O", 0.806, 0.8916, 0.6821], ["O", 0.677, 0.8304, 0.824], ["Ba", 0.678, 0.0735, 0.7544], ["O", 0.0149, 0.0105, 0.9636], ["O", 0.413, 0.4615, 0.8616], ["Ta", 0.686, 0.5302, 0.9435], ["O", 0.5459, 0.732, 0.5852], ["O", 0.7973, 0.282, 0.8254], ["O", 0.4187, 0.9862, 0.7303], ["O", 0.8235, 0.6819, 0.9633], ["O", 0.5616, 0.4977, 0.7328], ["O", 0.5215, 0.8018, 0.9157], ["Ta", 0.3278, 0.3564, 0.729], ["Ta", 0.9973, 0.6942, 0.6822], ["Ba", 0.43, 0.1044, 0.6811], ["O", 0.8568, 0.4964, 0.7927], ["O", 0.6761, 0.3542, 0.9608], ["Ta", 0.7115, 0.78, 0.7922], ["O", 0.0447, 0.011, 0.8399], ["Ba", 0.0578, 0.7485, 0.9334], ["O", 0.3131, 0.5015, 0.7497], ["O", 0.9984, 0.4455, 0.5949], ["O", 0.878, 0.7626, 0.7991], ["O", 0.4894, 0.1203, 0.7789], ["Ba", 0.0848, 0.13, 0.7913], ["Ta", 0.2389, 0.0025, 0.8412], ["O", 0.5953, 0.4876, 0.6322], ["Ta", 0.4548, 0.2885, 0.6153], ["Ba", 0.5774, 0.318, 0.8113], ["O", 0.1417, 0.8341, 0.8203], ["Ba", 0.6874, 0.6863, 0.8657], ["O", 0.5231, 0.0089, 0.9642], ["O", 0.6066, 0.741, 0.635], ["O", 0.8597, 0.2225, 0.9637], ["O", 0.6354, 0.3458, 0.5911], ["Ta", 0.9478, 0.378, 0.8034], ["O", 0.8962, 0.1765, 0.653], ["O", 0.813, 0.9342, 0.7694], ["Ba", 0.343, 0.504, 0.916], ["O", 0.86, 0.941, 0.8826], ["Ta", 0.8756, 0.3659, 0.9389], ["O", 0.2118, 0.8402, 0.5945], ["Ta", 0.1889, 0.1707, 0.9456], ["O", 0.8268, 0.1224, 0.7109], ["O", 0.5262, 0.4938, 0.9642], ["O", 0.2162, 0.5466, 0.8621], ["O", 0.3315, 0.5045, 0.8116], ["O", 0.4607, 0.4646, 0.5911], ["Ba", 0.3515, 0.7665, 0.8204], ["O", 0.5141, 0.1803, 0.6337], ["O", 0.3312, 0.6557, 0.9642], ["O", 0.655, 0.0379, 0.5808], ["O", 0.934, 0.2835, 0.7722], ["O", 0.3293, 0.1604, 0.5897], ["Ta", 0.4264, 0.5184, 0.7803], ["O", 0.1779, 0.9903, 0.7596], ["Ba", 0.9686, 0.9548, 0.7252], ["Ta", 0.7015, 0.4644, 0.7195], ["O", 0.6282, 0.5829, 0.9139], ["O", 0.1143, 0.2575, 0.8706], ["O", 0.3297, 0.4283, 0.6967], ["O", 0.7528, 0.2299, 0.9138], ["O", 0.6435, 0.3923, 0.6867], ["Ta", 0.6182, 0.6359, 0.608], ["O", 0.593, 0.9885, 0.669], ["O", 0.1385, 0.8786, 0.683], ["O", 0.3386, 0.2708, 0.9226], ["O", 0.0684, 0.0877, 0.9155], ["O", 0.6281, 0.8368, 0.9646], ["Ta", 0.2416, 0.4136, 0.847], ["O", 0.8601, 0.6507, 0.7109], ["O", 0.61, 0.5658, 0.7935], ["O", 0.7484, 0.349, 0.7365], ["Ba", 0.5026, 0.9137, 0.6192], ["Ta", 0.0461, 0.0609, 0.8757], ["Ba", 0.4784, 0.1358, 0.9229], ["O", 0.0512, 0.5643, 0.6861], ["Ba", 0.0214, 0.3795, 0.7225], ["O", 0.3946, 0.2204, 0.724], ["Ta", 0.9571, 0.6596, 0.8144], ["Ba", 0.1123, 0.3183, 0.624], ["O", 0.9874, 0.5277, 0.9648], ["Ta", 0.7774, 0.0422, 0.6772], ["Ba", 0.8043, 0.0023, 0.9303]]}, "structure_after_r2scan": {"lattice_angstrom": [[9.567, 5.524, 0.0], [-9.567, 5.524, 0.0], [0.0, 0.0, 50.551]], "sites_fractional": [["Ga", 0.0011, 0.491, 0.5599], ["Ga", 0.1807, 0.8346, 0.5598], ["Ga", 0.0037, 0.0162, 0.5553], ["Ga", 0.1442, 0.3041, 0.5547], ["Ga", 0.3453, 0.6671, 0.5534], ["Ga", 0.3374, 0.164, 0.5533], ["Ga", 0.4873, 0.4906, 0.554], ["Ga", 0.6506, 0.822, 0.5539], ["Ga", 0.5178, 0.011, 0.5531], ["Ga", 0.6649, 0.3415, 0.5561], ["Ga", 0.8306, 0.6727, 0.5564], ["Ga", 0.8086, 0.1493, 0.5565], ["N", 0.1701, 0.662, 0.5452], ["N", 0.3407, 0.9977, 0.5428], ["N", 0.173, 0.1625, 0.5395], ["N", 0.3172, 0.4869, 0.5434], ["N", 0.4972, 0.8363, 0.5397], ["N", 0.4982, 0.3336, 0.541], ["N", 0.6607, 0.6588, 0.5416], ["N", 0.8247, 0.9902, 0.5433], ["N", 0.6693, 0.1829, 0.54], ["N", 0.8404, 0.5082, 0.545], ["N", 0.0061, 0.8406, 0.5466], ["N", 0.9856, 0.3185, 0.5437], ["Ga", 0.1659, 0.6658, 0.5053], ["Ga", 0.3342, 0.9992, 0.5042], ["Ga", 0.168, 0.1665, 0.5023], ["Ga", 0.3308, 0.4976, 0.5038], ["Ga", 0.4996, 0.8342, 0.5021], ["Ga", 0.5005, 0.3331, 0.5033], ["Ga", 0.6665, 0.6655, 0.5035], ["Ga", 0.8323, 0.9992, 0.5042], ["Ga", 0.6677, 0.1697, 0.5028], ["Ga", 0.8344, 0.5008, 0.5054], ["Ga", 0.0017, 0.835, 0.5056], ["Ga", 0.9973, 0.3318, 0.5047], ["N", 0.0, 0.5, 0.491], ["N", 0.1667, 0.8333, 0.491], ["N", 0.0, 0.0, 0.491], ["N", 0.1667, 0.3333, 0.491], ["N", 0.3333, 0.6667, 0.491], ["N", 0.3333, 0.1667, 0.491], ["N", 0.5, 0.5, 0.491], ["N", 0.6667, 0.8333, 0.491], ["N", 0.5, 0.0, 0.491], ["N", 0.6667, 0.3333, 0.491], ["N", 0.8333, 0.6667, 0.491], ["N", 0.8333, 0.1667, 0.491], ["Ga", 0.0, 0.5, 0.4523], ["Ga", 0.1667, 0.8333, 0.4523], ["Ga", 0.0, 0.0, 0.4523], ["Ga", 0.1667, 0.3333, 0.4523], ["Ga", 0.3333, 0.6667, 0.4523], ["Ga", 0.3333, 0.1667, 0.4523], ["Ga", 0.5, 0.5, 0.4523], ["Ga", 0.6667, 0.8333, 0.4523], ["Ga", 0.5, 0.0, 0.4523], ["Ga", 0.6667, 0.3333, 0.4523], ["Ga", 0.8333, 0.6667, 0.4523], ["Ga", 0.8333, 0.1667, 0.4523], ["N", 0.1667, 0.6667, 0.4396], ["N", 0.3333, 1.0, 0.4396], ["N", 0.1667, 0.1667, 0.4396], ["N", 0.3333, 0.5, 0.4396], ["N", 0.5, 0.8333, 0.4396], ["N", 0.5, 0.3333, 0.4396], ["N", 0.6667, 0.6667, 0.4396], ["N", 0.8333, 1.0, 0.4396], ["N", 0.6667, 0.1667, 0.4396], ["N", 0.8333, 0.5, 0.4396], ["N", 0.0, 0.8333, 0.4396], ["N", 1.0, 0.3333, 0.4396], ["Ga", 0.1667, 0.6667, 0.4009], ["Ga", 0.3333, 1.0, 0.4009], ["Ga", 0.1667, 0.1667, 0.4009], ["Ga", 0.3333, 0.5, 0.4009], ["Ga", 0.5, 0.8333, 0.4009], ["Ga", 0.5, 0.3333, 0.4009], ["Ga", 0.6667, 0.6667, 0.4009], ["Ga", 0.8333, 1.0, 0.4009], ["Ga", 0.6667, 0.1667, 0.4009], ["Ga", 0.8333, 0.5, 0.4009], ["Ga", 0.0, 0.8333, 0.4009], ["Ga", 1.0, 0.3333, 0.4009], ["N", 0.0, 0.5, 0.3882], ["N", 0.1667, 0.8333, 0.3882], ["N", 0.0, 0.0, 0.3882], ["N", 0.1667, 0.3333, 0.3882], ["N", 0.3333, 0.6667, 0.3882], ["N", 0.3333, 0.1667, 0.3882], ["N", 0.5, 0.5, 0.3882], ["N", 0.6667, 0.8333, 0.3882], ["N", 0.5, 0.0, 0.3882], ["N", 0.6667, 0.3333, 0.3882], ["N", 0.8333, 0.6667, 0.3882], ["N", 0.8333, 0.1667, 0.3882], ["Ga", 0.0, 0.5, 0.3495], ["Ga", 0.1667, 0.8333, 0.3495], ["Ga", 0.0, 0.0, 0.3495], ["Ga", 0.1667, 0.3333, 0.3495], ["Ga", 0.3333, 0.6667, 0.3495], ["Ga", 0.3333, 0.1667, 0.3495], ["Ga", 0.5, 0.5, 0.3495], ["Ga", 0.6667, 0.8333, 0.3495], ["Ga", 0.5, 0.0, 0.3495], ["Ga", 0.6667, 0.3333, 0.3495], ["Ga", 0.8333, 0.6667, 0.3495], ["Ga", 0.8333, 0.1667, 0.3495], ["N", 0.1667, 0.6667, 0.3369], ["N", 0.3333, 1.0, 0.3369], ["N", 0.1667, 0.1667, 0.3369], ["N", 0.3333, 0.5, 0.3369], ["N", 0.5, 0.8333, 0.3369], ["N", 0.5, 0.3333, 0.3369], ["N", 0.6667, 0.6667, 0.3369], ["N", 0.8333, 1.0, 0.3369], ["N", 0.6667, 0.1667, 0.3369], ["N", 0.8333, 0.5, 0.3369], ["N", 0.0, 0.8333, 0.3369], ["N", 1.0, 0.3333, 0.3369], ["H", 0.3333, 1.0, 0.3167], ["H", 0.1667, 0.1667, 0.3167], ["H", 0.3333, 0.5, 0.3167], ["H", 0.5, 0.8333, 0.3167], ["H", 0.6667, 0.6667, 0.3167], ["H", 0.6667, 0.1667, 0.3167], ["H", 0.8333, 0.5, 0.3167], ["H", 0.0, 0.8333, 0.3167], ["H", 1.0, 0.3333, 0.3167], ["Ga", 0.9971, 0.4998, 0.9996], ["Ga", 0.1704, 0.8362, 0.007], ["Ga", 0.0022, 0.0056, 0.9998], ["Ga", 0.17, 0.3344, 0.999], ["Ga", 0.3348, 0.6657, 0.9996], ["Ga", 0.3339, 0.164, 0.001], ["Ga", 0.5038, 0.5003, 0.9991], ["Ga", 0.6635, 0.8345, 0.9996], ["Ga", 0.5086, 0.0049, 0.0], ["Ga", 0.6681, 0.3352, 0.998], ["Ga", 0.8347, 0.6693, 0.0], ["Ga", 0.8379, 0.1729, 0.9988], ["N", 0.1674, 0.6663, 0.0124], ["N", 0.3393, 0.0009, 0.0135], ["N", 0.17, 0.1694, 0.0134], ["N", 0.3369, 0.501, 0.0118], ["N", 0.4968, 0.8336, 0.0134], ["N", 0.501, 0.3318, 0.0121], ["N", 0.6686, 0.6695, 0.0125], ["N", 0.8333, 0.0029, 0.0119], ["N", 0.6716, 0.1726, 0.0124], ["N", 0.8317, 0.5021, 0.0128], ["N", 0.0018, 0.8362, 0.0125], ["N", 0.0061, 0.3376, 0.0124], ["Ga", 0.1668, 0.6644, 0.0518], ["Ga", 0.3364, 0.0021, 0.0523], ["Ga", 0.167, 0.1677, 0.0514], ["Ga", 0.3339, 0.4995, 0.0508], ["Ga", 0.4997, 0.8334, 0.0513], ["Ga", 0.5011, 0.3337, 0.0508], ["Ga", 0.6664, 0.6671, 0.0509], ["Ga", 0.8327, 0.0007, 0.0507], ["Ga", 0.6681, 0.1684, 0.0509], ["Ga", 0.8323, 0.4996, 0.051], ["Ga", 0.998, 0.8336, 0.0519], ["Ga", 0.0009, 0.3333, 0.0509], ["N", 0.0, 0.5, 0.064], ["N", 0.1667, 0.8333, 0.064], ["N", 0.0, 0.0, 0.064], ["N", 0.1667, 0.3333, 0.064], ["N", 0.3333, 0.6667, 0.064], ["N", 0.3333, 0.1667, 0.064], ["N", 0.5, 0.5, 0.064], ["N", 0.6667, 0.8333, 0.064], ["N", 0.5, 0.0, 0.064], ["N", 0.6667, 0.3333, 0.064], ["N", 0.8333, 0.6667, 0.064], ["N", 0.8333, 0.1667, 0.064], ["Ga", 0.0, 0.5, 0.1028], ["Ga", 0.1667, 0.8333, 0.1028], ["Ga", 0.0, 0.0, 0.1028], ["Ga", 0.1667, 0.3333, 0.1028], ["Ga", 0.3333, 0.6667, 0.1028], ["Ga", 0.3333, 0.1667, 0.1028], ["Ga", 0.5, 0.5, 0.1028], ["Ga", 0.6667, 0.8333, 0.1028], ["Ga", 0.5, 0.0, 0.1028], ["Ga", 0.6667, 0.3333, 0.1028], ["Ga", 0.8333, 0.6667, 0.1028], ["Ga", 0.8333, 0.1667, 0.1028], ["N", 0.1667, 0.6667, 0.1154], ["N", 0.3333, 1.0, 0.1154], ["N", 0.1667, 0.1667, 0.1154], ["N", 0.3333, 0.5, 0.1154], ["N", 0.5, 0.8333, 0.1154], ["N", 0.5, 0.3333, 0.1154], ["N", 0.6667, 0.6667, 0.1154], ["N", 0.8333, 1.0, 0.1154], ["N", 0.6667, 0.1667, 0.1154], ["N", 0.8333, 0.5, 0.1154], ["N", 0.0, 0.8333, 0.1154], ["N", 1.0, 0.3333, 0.1154], ["Ga", 0.1667, 0.6667, 0.1541], ["Ga", 0.3333, 1.0, 0.1541], ["Ga", 0.1667, 0.1667, 0.1541], ["Ga", 0.3333, 0.5, 0.1541], ["Ga", 0.5, 0.8333, 0.1541], ["Ga", 0.5, 0.3333, 0.1541], ["Ga", 0.6667, 0.6667, 0.1541], ["Ga", 0.8333, 1.0, 0.1541], ["Ga", 0.6667, 0.1667, 0.1541], ["Ga", 0.8333, 0.5, 0.1541], ["Ga", 0.0, 0.8333, 0.1541], ["Ga", 1.0, 0.3333, 0.1541], ["N", 0.0, 0.5, 0.1668], ["N", 0.1667, 0.8333, 0.1668], ["N", 0.0, 0.0, 0.1668], ["N", 0.1667, 0.3333, 0.1668], ["N", 0.3333, 0.6667, 0.1668], ["N", 0.3333, 0.1667, 0.1668], ["N", 0.5, 0.5, 0.1668], ["N", 0.6667, 0.8333, 0.1668], ["N", 0.5, 0.0, 0.1668], ["N", 0.6667, 0.3333, 0.1668], ["N", 0.8333, 0.6667, 0.1668], ["N", 0.8333, 0.1667, 0.1668], ["Ga", 0.0, 0.5, 0.2055], ["Ga", 0.1667, 0.8333, 0.2055], ["Ga", 0.0, 0.0, 0.2055], ["Ga", 0.1667, 0.3333, 0.2055], ["Ga", 0.3333, 0.6667, 0.2055], ["Ga", 0.3333, 0.1667, 0.2055], ["Ga", 0.5, 0.5, 0.2055], ["Ga", 0.6667, 0.8333, 0.2055], ["Ga", 0.5, 0.0, 0.2055], ["Ga", 0.6667, 0.3333, 0.2055], ["Ga", 0.8333, 0.6667, 0.2055], ["Ga", 0.8333, 0.1667, 0.2055], ["N", 0.1667, 0.6667, 0.2182], ["N", 0.3333, 1.0, 0.2182], ["N", 0.1667, 0.1667, 0.2182], ["N", 0.3333, 0.5, 0.2182], ["N", 0.5, 0.8333, 0.2182], ["N", 0.5, 0.3333, 0.2182], ["N", 0.6667, 0.6667, 0.2182], ["N", 0.8333, 1.0, 0.2182], ["N", 0.6667, 0.1667, 0.2182], ["N", 0.8333, 0.5, 0.2182], ["N", 0.0, 0.8333, 0.2182], ["N", 1.0, 0.3333, 0.2182], ["H", 0.3333, 1.0, 0.2383], ["H", 0.1667, 0.1667, 0.2383], ["H", 0.3333, 0.5, 0.2383], ["H", 0.5, 0.8333, 0.2383], ["H", 0.6667, 0.6667, 0.2383], ["H", 0.6667, 0.1667, 0.2383], ["H", 0.8333, 0.5, 0.2383], ["H", 0.0, 0.8333, 0.2383], ["H", 1.0, 0.3333, 0.2383], ["O", 0.4493, 0.0571, 0.8425], ["Ba", 0.626, 0.6612, 0.6754], ["O", 0.5489, 0.7487, 0.7755], ["Ta", 0.4623, 0.8361, 0.9459], ["O", 0.2959, 0.2433, 0.6355], ["O", 0.1029, 0.3556, 0.8247], ["O", 0.1572, 0.2602, 0.7227], ["Ba", 0.1162, 0.9647, 0.6204], ["O", 0.0479, 0.154, 0.5838], ["O", 0.0191, 0.4261, 0.9175], ["O", 0.7852, 0.7025, 0.5919], ["O", 0.8061, 0.4835, 0.9214], ["O", 0.9096, 0.6906, 0.6512], ["O", 0.3888, 0.3423, 0.7676], ["Ba", 0.8143, 0.4295, 0.6302], ["O", 0.3218, 0.2232, 0.8258], ["O", 0.1925, 0.3234, 0.9624], ["O", 0.3249, 0.8668, 0.9292], ["Ta", 0.3977, 0.1591, 0.754], ["O", 0.1237, 0.6127, 0.8164], ["O", 0.3084, 0.117, 0.9654], ["O", 0.9119, 0.6501, 0.8493], ["O", 0.2382, 0.0388, 0.8773], ["Ba", 0.9274, 0.3098, 0.8724], ["O", 0.8311, 0.9401, 0.681], ["O", 0.6876, 0.8442, 0.8233], ["Ba", 0.691, 0.1129, 0.7582], ["O", 0.0206, 0.0248, 0.9644], ["O", 0.4846, 0.4689, 0.8536], ["Ta", 0.6944, 0.5368, 0.9431], ["O", 0.5155, 0.7063, 0.5809], ["O", 0.8287, 0.3085, 0.8263], ["O", 0.4574, 0.0612, 0.733], ["O", 0.8382, 0.6811, 0.9627], ["O", 0.5707, 0.5446, 0.7353], ["O", 0.537, 0.8152, 0.9152], ["Ta", 0.3451, 0.3961, 0.7226], ["Ta", 0.9938, 0.7126, 0.6833], ["Ba", 0.44, 0.1253, 0.684], ["O", 0.8936, 0.5325, 0.7968], ["O", 0.6807, 0.3514, 0.9611], ["Ta", 0.7358, 0.8011, 0.7917], ["O", 0.0734, 0.0279, 0.8411], ["Ba", 0.0747, 0.6929, 0.9281], ["O", 0.3283, 0.5264, 0.7462], ["O", 0.0023, 0.4525, 0.5949], ["O", 0.9039, 0.7909, 0.8018], ["O", 0.5117, 0.1728, 0.7823], ["Ba", 0.0967, 0.1534, 0.7926], ["Ta", 0.2798, 0.048, 0.8401], ["O", 0.5868, 0.4929, 0.6318], ["Ta", 0.4585, 0.293, 0.6155], ["Ba", 0.6121, 0.3589, 0.8178], ["O", 0.1857, 0.8739, 0.8207], ["Ba", 0.7241, 0.7236, 0.8646], ["O", 0.5258, 0.0136, 0.9638], ["O", 0.597, 0.75, 0.6318], ["O", 0.8555, 0.2091, 0.9633], ["O", 0.6382, 0.3497, 0.5915], ["Ta", 0.9861, 0.4156, 0.8061], ["O", 0.8993, 0.2209, 0.6538], ["O", 0.8373, 0.9588, 0.7698], ["Ba", 0.3706, 0.5156, 0.9165], ["O", 0.8916, 0.0061, 0.8799], ["Ta", 0.8583, 0.3477, 0.9389], ["O", 0.2194, 0.8507, 0.595], ["Ta", 0.1976, 0.1723, 0.946], ["O", 0.8316, 0.1586, 0.7126], ["O", 0.5306, 0.495, 0.9634], ["O", 0.3121, 0.5763, 0.8593], ["O", 0.3675, 0.5131, 0.8072], ["O", 0.4511, 0.4546, 0.5905], ["Ba", 0.3923, 0.7874, 0.8229], ["O", 0.52, 0.1894, 0.6348], ["O", 0.3302, 0.6647, 0.9626], ["O", 0.6527, 0.0369, 0.5811], ["O", 0.9707, 0.3245, 0.7743], ["O", 0.341, 0.1588, 0.5894], ["Ta", 0.4624, 0.5425, 0.7741], ["O", 0.2074, 0.0469, 0.7585], ["Ba", 0.9931, 0.9912, 0.7241], ["Ta", 0.6924, 0.4799, 0.721], ["O", 0.6525, 0.6124, 0.9146], ["O", 0.1717, 0.2851, 0.8715], ["O", 0.374, 0.4774, 0.6907], ["O", 0.7495, 0.2057, 0.9139], ["O", 0.6584, 0.4196, 0.6871], ["Ta", 0.6046, 0.6343, 0.6064], ["O", 0.6029, 0.0113, 0.6701], ["O", 0.1344, 0.898, 0.6847], ["O", 0.3471, 0.2788, 0.9228], ["O", 0.0862, 0.0718, 0.9157], ["O", 0.6282, 0.8341, 0.9648], ["Ta", 0.3078, 0.4283, 0.8429], ["O", 0.8553, 0.6663, 0.7119], ["O", 0.644, 0.5901, 0.7887], ["O", 0.7562, 0.3808, 0.7387], ["Ba", 0.5016, 0.9381, 0.6208], ["Ta", 0.0845, 0.089, 0.8762], ["Ba", 0.4758, 0.1345, 0.9199], ["O", 0.0545, 0.5872, 0.6852], ["Ba", 0.0311, 0.4163, 0.7248], ["O", 0.4432, 0.2856, 0.7218], ["Ta", 0.997, 0.6997, 0.8174], ["Ba", 0.1164, 0.3315, 0.6241], ["O", 0.9821, 0.5085, 0.9645], ["Ta", 0.7898, 0.0832, 0.6785], ["Ba", 0.8163, 0.9908, 0.9305]]}, "definitions": "The barrier for holes is the channel's valence edge less the insulator's, and that for electrons is the insulator's conduction edge less the channel's. By our own rule, the glass's valence edge passes over one filled level for every 20 anions, which in oxides usually puts it 0.2 to 0.7 eV under the highest, and with nitrogen can put it further. Its conduction edge passes over up to as many empty levels that are spread over fewer than ten atoms.", "run_times": ["r²SCAN and HSE06 on the channel's crystal (4 atoms): 11 s on 16 vCPUs (Intel Xeon).", "melt, quench and vibrations of the glass with PET-MAD, 6 runs (99 atoms): 1,516 to 2,154 s each on 4 vCPUs (AMD EPYC).", "r²SCAN relaxation of the glass in the DFT code, 6 runs (99 atoms): 281 to 821 s each on 16 vCPUs (AMD EPYC, Intel Xeon).", "levels of the glass in the DFT code, once with HSE06 and twice with dielectric-dependent PBE0, 6 runs (99 atoms): 267 to 786 s each on 16 vCPUs (AMD EPYC, Intel Xeon).", "melt and quench of the insulator on the channel with PET-MAD, 10 runs (276 atoms): 666 to 1,344 s each on 16 vCPUs (AMD EPYC, Intel Xeon).", "r²SCAN relaxation of the stack in the DFT code, 10 runs (366 atoms): 600 to 1,036 s each on 16 vCPUs (AMD EPYC, Intel Xeon)."]}